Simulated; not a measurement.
{"formula": "Nb6CrRh", "space_group": "I4/mmm", "property": "plasma frequency and Fermi velocity", "method": {"name": "r²SCAN", "program": "The DFT code and BoltzTraP2 26.3.1", "known_error": "In our tests on 28 metals, its plasma frequencies missed the measured ones by 13% in the median and were mostly too high, most of all in the magnets Fe and FeSn, at 1.7 and 2.6 times the measured."}, "notes": ["BoltzTraP2 interpolated the bands from 338 irreducible k-points. The sums over the Fermi surface are at 300 K, without spin–orbit coupling. The plasma frequency is Drude's, unscreened. All electrons are taken to have one mean free path λ, which isn't calculated. Correlations that make electrons heavier are left out.", "The remaining notes are on the crystal's structure and ground state.", "r²SCAN puts the magnetic metals Cr, Fe and Co too low in energy beside many of their compounds, so one that has been made can seem unstable, most of all where that element is among its competing phases."], "structure": {"cell": {"a": 4.546, "c": 12.914}, "sites": [["Nb", "4e", 0, 0, 0.2471], ["Nb", "8g", 0, 0.5, 0.121], ["Cr", "2a", 0, 0, 0], ["Rh", "2b", 0, 0, 0.5]], "relaxed_in": "r²SCAN", "starting_structure": "a calculated one from the Alexandria database"}, "values": {"plasma_frequency_eV": 5.27, "rms_fermi_velocity_1e5_m_per_s": 5.11, "resistivity_times_mean_free_path_1e-16_ohm_m2": 10.1, "lowest_plasma_frequency_eV": 4.03, "highest_plasma_frequency_eV": 5.8, "resistivity_times_mean_free_path_along_best_axis_1e-16_ohm_m2": 8.38, "resistivity_times_mean_free_path_along_worst_axis_1e-16_ohm_m2": 17.0}, "ground_state": {"method": "r²SCAN", "program": "dft", "energy_above_hull_meV_per_atom": 109, "magnetic_order": "none"}, "notes_on_the_results": {"notes": ["The plasma frequency is 5.80 eV in the ab plane and 4.03 along c, with a root mean square of 5.27. On their own k-mesh, these sums have 0.68 states per eV and atom at the Fermi level.", "The resistivity times λ is 8.38 × 10⁻¹⁶ Ω m² in the ab plane and 17.0 along c, with a harmonic mean of 10.1."]}, "run_times": {"this_property": ["r²SCAN single point with band energies, 2 runs (8 atoms, 400 k-points): 19 s (bands at 65 k-points) and 27 s (bands at 153 k-points) on 4 vCPUs (Intel Xeon).", "r²SCAN single point with band energies, 3 runs (8 atoms, 400 k-points): from 10 s to 18 s (both of those: bands at 320 k-points) on 16 vCPUs (Intel Xeon), summing to 40 s.", "BoltzTraP2, band interpolation and Boltzmann transport, 3 runs (8 atoms, 7 bands): from 6 s (65 irreducible k-points) to 7 s (338 irreducible k-points) on 4 vCPUs (Intel Xeon), summing to 19 s.", "Together these used 15 vCPU-minutes."]}}